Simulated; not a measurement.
{"formula": "GaAl2VO6", "space_group": "R3", "property": "electronic permittivity and Born charges", "method": {"name": "HSE06 perturbation theory, with the ions held, on the structure from r²SCAN+U (U = 1 eV on V), in its magnetic order and averaged over that order's domains", "program": "dft", "known_error": "In our tests of HSE06 on 15 magnetic insulators, beside four in which it gave no value or didn't finish, the electronic permittivity was typically 6% from the measured one, and no crystal's mean error was much over 10%, except in two compounds of Eu, whose values were 20 and 51% too high."}, "notes": ["The indices and the reflectance, at normal incidence, hold well below the gap and above the vibrations, and the polarisability is by Clausius and Mossotti's relation. A single permittivity is a mean over directions, and the single index and the reflectance follow from the mean electronic permittivity. The principal indices are listed lowest first, and the birefringence is their spread.", "Tensors have x along a and y in the plane of a and b, and a Born tensor is that of the atom at its site's listed position, with a row for each direction of the field. An element's sites are numbered in the structure's order.", "The structure's stability wasn't tested in HSE06.", "The remaining notes are on the crystal's structure and ground state.", "In our tests on oxides, the gap in r²SCAN with a U missed measured ones by 0.5 eV on average, and was about as often too wide as too narrow.", "r²SCAN+U can choose the wrong magnetic order, or give one to a crystal that really has none."], "values": {"electronic_permittivity": 3.77, "refractive_index": 1.94, "principal_refractive_indices": [1.911, 1.958, 1.958], "birefringence": 0.046, "reflectance_below_the_gap": 0.103, "electronic_polarisability_Å3_per_formula_unit": 10.5, "electronic_permittivity_tensor": [[3.83, 0, 0], [0, 3.83, 0], [0, 0, 3.65]], "born_charges_e": [{"site": "Ga", "mean": 3.4, "tensor": [[3.37, 0.36, 0], [-0.36, 3.37, 0], [0, 0, 3.45]]}, {"site": "Al1", "mean": 3.02, "tensor": [[3.14, 0.25, 0], [-0.25, 3.14, 0], [0, 0, 2.78]]}, {"site": "Al2", "mean": 3.13, "tensor": [[3.09, -0.26, 0], [0.26, 3.09, 0], [0, 0, 3.2]]}, {"site": "V", "mean": 3.48, "tensor": [[3.59, -0.23, 0], [0.23, 3.59, 0], [0, 0, 3.26]]}, {"site": "O1", "mean": -2.11, "tensor": [[-2.24, 0.02, 0.1], [-0.01, -1.95, 0.39], [0.19, 0.44, -2.14]]}, {"site": "O2", "mean": -2.24, "tensor": [[-2.54, -0.21, 0.59], [-0.09, -2.08, -0.09], [0.54, -0.18, -2.09]]}]}, "structure": {"cell": {"a": 4.907, "c": 13.226}, "sites": [["Ga", "3a", 0, 0, 0], ["Al", "3a", 0, 0, 0.2067], ["Al", "3a", 0, 0, 0.71], ["V", "3a", 0, 0, 0.5021], ["O", "9b", 0.0366, 0.6849, 0.2761], ["O", "9b", 0.0447, 0.353, 0.7755]], "relaxed_in": "r²SCAN+U (U = 1 eV on V)", "starting_structure": "a calculated one from the Alexandria database"}, "ground_state": {"method": "r²SCAN+U", "program": "dft", "energy_above_hull_meV_per_atom": 38, "magnetic_order": "antiferromagnetic"}, "run_times": {"this_property": ["HSE06 single point (20 atoms, 24 k-points, spin-polarised): 4.2 min on 16 vCPUs (Intel Xeon).", "HSE06 DFPT permittivity and Born charges with their ground state (20 atoms, 24 k-points, further k-points of its own for the field's response, spin-polarised): 6.9 min on 16 vCPUs (Intel Xeon).", "Together these used 2.9 vCPU-hours."]}}